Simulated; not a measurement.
{"compound": "W(C5H8N2)(CO)5", "formula": "C10H8N2O5W", "g_per_mol": 420.0, "ligands_with_charges_guessed_from_their_bond_lengths": {"C5H8N2": "Cn1[c-][n+](C)cc1, bound by 1 C in the start", "CO": "[C-]#[O+], bound by 1 C in the start"}, "crystal": "This packing is hypothetical. The start is the measured structure of Cr(C5H8N2)(CO)5 (at 173 K, Maxim Tafipolsky et al., 2002, doi:10.1021/ja011761k; COD 4114805), with its Cr replaced by W. A real crystal of the compound, if there is one, may pack or join in another way, which would probably make it less volatile. As it's used here, it's in Cc and is made of molecules, with 4 C10H8N2O5W in a primitive cell.", "method": "Plane-wave PAW DFT in VASP 6.6.1, at 520 eV, without spin–orbit coupling. rev-vdW-DF2 relaxed the crystal, with its cell and in its starting symmetry unless a mode at Γ proved clearly unstable, and the free molecule. r²SCAN-D4, r²SCAN+rVV10 and, in all but the dearest crystals, PBE0-D4 are single points on those structures. The compound is taken to stay this crystal and to evaporate whole: melting, other crystal forms, the loss of a ligand and decomposition weren't calculated, so a value doesn't show that it can be sublimed. Each molecule is in a cube that keeps it over 9 Å from its images, with a dipole correction. The crystal's k-mesh is 2×2×2 for its energies, in a primitive cell of 10.3×10.9×13.5 Å, and repeats over at least 10.5 Å for its relaxation. PBE0's exact exchange is cut off at 7 Å in both phases. No larger or smaller molecule was tried in the vapour. Every method shares rev-vdW-DF2's harmonic vibrations. The crystal has no thermal expansion or disorder, which overstates the entropy of sublimation and the pressure. The gas is ideal, with one conformer and any mirror image. Above its melting point the real pressure is the liquid's, which is lower. The vibrations come from finite differences, of 0.015 Å in the gas and 0.015 Å in the crystal, in a cell of 104 atoms at one k-point, with Phonopy and no dipole–dipole correction. Imaginary modes count as real, and none as under 8 cm⁻¹. By our own approximation, each group that can turn has a weak further spring, so that its entropy tends to a free rotor's and doesn't grow without limit.", "known_errors": ["In a check against measurements, rev-vdW-DF2 met our marks for enthalpies and temperatures, but missed our mark for changes between like compounds. They're mostly halides, carbonyls, cyclopentadienyls and β-diketonates, with no amide or alkoxide. Some vibrations, single points and gases' shapes were redone after its first scores.", "On 69 measured crystals the enthalpy's mean error was 13% in rev-vdW-DF2, 13% in r²SCAN-D4, 19% in r²SCAN+rVV10 and 11% in PBE0-D4, with biases of +8%, +3%, +17% and +3%. Part of that is the measurements', as two of one compound differ by 13% on average, in the 39 that have several. In rev-vdW-DF2 the change between 92 like pairs was off by 14 kJ/mol (81% of its mean size), with the right sign in 40 of the 53 changes of 10 kJ/mol or more.", "On 29, the kelvins at which a measured pressure is reached were off by 8%, 12%, 8% and 12%, in that order of methods, and the pressures by a mean 1.0, 1.6, 1.0 and 1.7 powers of ten. For the 16 metal-organics, hypothetical packings included, log10 of the calculated pressure over the measured one averaged +1.2, +1.9, +0.1 and +2.4, and 9 M(acac)3's entropies of sublimation were 12 to 20% too high, which r²SCAN+rVV10's high enthalpies offset.", "Hypothetical packings were off by 24% in 25 enthalpies and 15% in 6 temperatures, in rev-vdW-DF2. The worst temperature, ZrBr4's, was off by -44%.", "A second DFT program, our DFT code, repeated 44 early crystals' static energies on the same structures. It differed by a mean 1.5% in r²SCAN+rVV10, but was always lower in rev-vdW-DF2: by 4 to 7% for compounds with carbon, and by up to 18% for halides.", "In small crystals, 680 eV (six tested) or finer grids (five) moved the static energies by 0.6% at most. Another 3 Å on the least vacuum and the mesh's least repeat (eleven) moved them by up to 0.3%, or 2% in SbI3. A larger cell for the vibrations moved six crystals' entropies by up to 1.6%, and their lowest optical modes by up to 7%, but in 39 whose first cell had forces of over 0.04 eV/Å it moved the entropy by up to 6%, and in 17 of those a low mode by 10 to 58%. ", "For a random 30 early molecules of over 35 atoms, a longer search of the gas's shapes, from another seed, gained at most 0.6 kJ/mol (0.3% of the static energy). "], "spin": {"net_unpaired_electrons": "0", "about": "No other spin of the crystal's own molecule was calculated."}, "sublimation": [{"change": "W(C5H8N2)(CO)5, crystal → W(C5H8N2)(CO)5, gas", "static_energy_kJ_per_mol": {"rev-vdW-DF2": 113.7, "r²SCAN-D4": 111.0, "r²SCAN+rVV10": 123.7, "PBE0-D4": 110.5, "range": "13.2 kJ/mol, 12% of their mean size"}, "enthalpy_at_298_K_kJ_per_mol": {"rev-vdW-DF2": 108.4, "r²SCAN-D4": 105.7, "r²SCAN+rVV10": 118.4, "PBE0-D4": 105.2, "range": "13.2 kJ/mol, 12% of their mean size"}, "entropy_at_298_K_and_1_bar_J_per_mol_K": 244, "zero_point_change_kJ_per_mol": -4.8}], "vapour_pressure_over_the_crystal": {"°C": [25, 50, 100, 150], "log10_Pa": {"r²SCAN-D4": [-0.7, 0.7, 3.0, 4.7], "r²SCAN+rVV10": [-3.0, -1.4, 3.1], "PBE0-D4": [-0.7, 0.8, 3.0, 4.7]}, "K_at_which_it_is_133_Pa_(1_Torr)": {"rev-vdW-DF2": 362, "r²SCAN-D4": 353, "r²SCAN+rVV10": 396, "PBE0-D4": 351, "range": "45 K, 12% of their mean size"}}, "parts_of_the_first_static_energy_kJ_per_mol": {"parting_the_rigid_molecules_in_rev-vdW-DF2": 116.9, "their_relaxing_in_the_gas_in_rev-vdW-DF2": -3.1, "the_D4_term_of_r²SCAN-D4": 61.6, "the_D4_term_of_PBE0-D4": 108.1}, "in_rev-vdW-DF2": {"mean_bonds_Å": {"relaxed_crystal": {"W–C": 2.072}, "gas": {"W–C": 2.072}}, "crystal": {"density_g_per_cm3": 2.286, "short_contacts_between_molecules_Å": {"O···H": 2.31, "O···C": 2.97, "C···H": 2.73, "W···C": 4.25}, "lowest_optical_modes_at_Γ_cm-1": "25 26 30 31 32 33 36 38 38 44 46 50", "space_group": "Cc", "hall_symbol": "C -2yc", "cell_Å_and_degrees": [19.165, 10.297, 13.503, 90.0, 113.639, 90.0], "fractional_sites": "W 0.9753 0.2022 0.3942; W 0.6867 0.7390 0.1382; O 0.8816 0.2483 0.1409; O 0.5947 0.5212 0.3513; O 0.5809 0.6658 0.6467; O 0.5823 0.9318 0.3758; O 0.8868 0.9364 0.3906; O 0.5208 0.6474 0.1072; O 0.7245 0.4384 0.1182; O 0.7275 0.7353 0.3930; O 0.6469 0.0351 0.1645; O 0.6098 0.7761 0.8815; N 0.8106 0.3165 0.3781; N 0.9005 0.4311 0.4926; N 0.8728 0.7411 0.2139; N 0.8241 0.9028 0.1077; C 0.9146 0.2293 0.2335; C 0.5505 0.5884 0.3662; C 0.5408 0.6813 0.5563; C 0.5417 0.8531 0.3861; C 0.9170 0.0355 0.3930; C 0.7758 0.4134 0.4131; C 0.8328 0.4857 0.4858; C 0.8886 0.3255 0.4259; C 0.7666 0.2172 0.3017; C 0.9745 0.4820 0.5637; C 0.5823 0.6818 0.1204; C 0.7123 0.5479 0.1261; C 0.7170 0.7317 0.3019; C 0.6620 0.9276 0.1536; C 0.6412 0.7609 0.9747; C 0.9330 0.8086 0.2066; C 0.9023 0.9110 0.1398; C 0.8041 0.7980 0.1537; C 0.8843 0.6250 0.2802; C 0.7721 0.9984 0.0358; H 0.7144 0.4238 0.3824; H 0.8309 0.5718 0.5308; H 0.7061 0.2385 0.2774; H 0.7791 0.1208 0.3394; H 0.7793 0.2178 0.2293; H 0.9667 0.5795 0.5907; H 0.5117 0.9883 0.5199; H 0.5020 0.9187 0.6344; H 0.9918 0.7799 0.2508; H 0.9292 0.9890 0.1138; H 0.9438 0.6235 0.3392; H 0.8729 0.5365 0.2302; H 0.8464 0.6267 0.3232; H 0.8035 0.0564 0.9991; H 0.7499 0.0643 0.0804; H 0.7239 0.9502 0.9721"}, "gas": {"W(C5H8N2)(CO)5": {"search": "The learned potential OrbMol-v2 relaxed 32 shaken starts, with any groups turned, and no other isomer tried. DFT relaxed the shape that it has in the crystal's start, and the potential's lowest. The second ended lower, by 0.4 kJ/mol.", "ligand_atoms_at_bonding_distance": "W has 6 C", "dipole_D": 8.54, "symmetry_within_0.3_Å": {"symmetry_number": 2, "is_chiral": true}, "lowest_modes_cm-1": "24 42 46 59 62 67 76 78 80 81 107 114", "structure_Å": "W -0.364 -0.194 -0.338; O 0.324 1.907 -2.659; O -2.534 -1.349 -2.356; O -1.379 -2.469 1.678; O 1.788 -2.194 -1.626; O -2.619 1.751 0.854; N 1.995 -0.064 1.949; N 1.517 1.935 1.318; C 0.107 1.167 -1.784; C -1.738 -0.925 -1.616; C -0.973 -1.628 0.979; C 1.020 -1.462 -1.142; C -1.784 1.055 0.432; C 2.811 0.786 2.675; C 2.512 2.048 2.274; C 1.173 0.625 1.091; C 2.002 -1.509 2.144; C 0.970 3.091 0.620; H 3.522 0.423 3.407; H 2.916 3.006 2.580; H 2.933 -1.786 2.653; H 1.957 -2.020 1.177; H 1.146 -1.823 2.757; H 1.404 3.181 -0.386; H 1.209 3.991 1.198; H -0.118 2.999 0.533"}}}, "run_times": ["r²SCAN single point on a molecule, to choose its spin, in VASP (26 atoms): 67 s on 16 vCPUs (AMD EPYC).", "rev-vdW-DF2 relaxation of a crystal and its cell in VASP (104 atoms): 1,956 s on 16 vCPUs (AMD EPYC).", "rev-vdW-DF2 force constants of a crystal by finite differences in VASP, 2 runs (104 atoms): 5,467 to 6,460 s each on 16 vCPUs (AMD EPYC, Intel Xeon).", "phonons and free energies from the force constants, in Phonopy (104 atoms): 3 s on 4 vCPUs (Intel Xeon).", "single points on a crystal, up to r²SCAN+rVV10, in VASP (104 atoms): 2,153 s on 16 vCPUs (AMD EPYC).", "single points on a crystal, up to PBE0, in VASP (104 atoms): 36,406 s on 32 vCPUs (Intel Xeon).", "rev-vdW-DF2 single point on a molecule in its crystal's shape, in VASP, 2 runs (26 atoms): 125 to 140 s each on 16 vCPUs (AMD EPYC).", "a search of a molecule's shapes, with the learned potential OrbMol-v2 (26 atoms): 107 s on 8 vCPUs (AMD EPYC).", "rev-vdW-DF2 relaxation of a molecule in VASP, 2 runs (26 atoms): 1,004 to 1,074 s each on 16 vCPUs (AMD EPYC).", "rev-vdW-DF2 force constants of a molecule by finite differences in VASP, 2 runs (26 atoms): 1,926 to 2,070 s each on 16 vCPUs (AMD EPYC).", "single points on a molecule, up to r²SCAN+rVV10, in VASP (26 atoms): 198 s on 16 vCPUs (AMD EPYC).", "single points on a molecule, up to PBE0, in VASP (26 atoms): 109 s on 16 vCPUs (AMD EPYC)."]}